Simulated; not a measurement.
{"formula": "K3Eu(PO4)2", "space_group": "P2_1/m", "property": "phonon spectrum", "method": {"name": "harmonic phonons by finite displacements in r²SCAN", "program": "The DFT code for the forces and phonopy 4.13 for the interpolation, with our own scripts for the force constants and sums", "known_error": "In our tests of r²SCAN on magnetic insulators, mostly with a U, the highest optical frequency at Γ, without any longitudinal shift, was typically 1% from the measured one and at worst 35% (17 crystals), and the entropy, which lacks the spins' part, up to 22% too low (4)."}, "notes": ["The force constants are from frozen waves at 8 distinct wavevectors, on a superlattice that is at least 11 Å across.", "The LO–TO splitting is from Born charges and ε∞ found by perturbation theory with PBEsol+U, on the crystal as relaxed in PBEsol+U, with a U of 8.8 eV on Eu, so the longitudinal modes and the highest frequency are less sure than the rest.", "The optical frequencies at Γ are without the shift of the longitudinal modes.", "The sums over the modes are given whether or not the crystal survives to each temperature, and leave out anharmonicity, thermal expansion and the spins' part.", "An instability between the calculated wavevectors could be missed, as could a weak one to a uniform strain.", "The Debye temperature is that of a Debye spectrum with the same mean frequency, and can lie far from the usual one, which rests on the sound waves.", "The dispersion's lines are in the reciprocal axes of the conventional cell, and run from Γ up to the wave that doubles the primitive cell. A point with * is interpolated, which is least sure for the lowest branches, and can make a real mode imaginary. At ζ = 0 the longitudinal modes have their shift for that direction.", "Wavevectors q are in the reciprocal axes of the conventional cell.", "The remaining notes are on the crystal's structure and ground state.", "r²SCAN puts Eu's filled 4f levels too high, which narrows the gap of a compound of divalent Eu or closes it, and its volume can be 5% too small. It also binds trivalent Eu too weakly, by about 0.6 eV for each Eu atom beyond its usual error, in our test against measurement.", "Beside the open 4f shell of trivalent Ce, Eu or Yb, the gap in r²SCAN usually opens at the 4f levels, and was 4 to 8 times too narrow in our tests on five oxides.", "r²SCAN can choose the wrong magnetic order, or give one to a crystal that really has none."], "caution": "The crystal's structure or ground state is in some doubt; see the notes after the results.", "values": {"has_imaginary_modes": false, "highest_frequency_cm-1": 1120, "optical_frequencies_at_gamma_cm-1": [33, 72, 82, 86, 94, 97, 99, 103, 109, 112, 113, 116, 121, 121, 128, 129, 137, 139, 142, 144, 149, 153, 159, 162, 171, 172, 172, 173, 180, 180, 181, 182, 183, 191, 193, 203, 204, 208, 214, 217, 222, 224, 229, 229, 235, 381, 387, 402, 405, 407, 412, 436, 450, 527, 534, 546, 548, 558, 561, 562, 569, 572, 575, 586, 598, 930, 931, 954, 959, 961, 962, 969, 995, 996, 996, 1018, 1034, 1042, 1069, 1087, 1096], "highest_longitudinal_frequency_at_gamma_cm-1": 1120, "frequencies_at_zone_boundary_cm-1": {"q = (0, 0, 1/2)": [30, 35, 47, 51, 70, 88, 94, 95, 97, 98, 107, 108, 112, 114, 119, 121, 121, 123, 128, 138, 140, 143, 144, 149, 150, 158, 161, 167, 167, 172, 174, 180, 182, 182, 184, 186, 188, 194, 201, 202, 209, 212, 216, 223, 227, 228, 260, 265, 381, 387, 406, 406, 409, 409, 435, 451, 527, 534, 547, 548, 559, 560, 568, 569, 575, 575, 592, 599, 929, 931, 954, 959, 961, 962, 971, 995, 996, 1017, 1031, 1039, 1072, 1079, 1091, 1095], "q = (1/2, 0, 0)": [36, 44, 50, 72, 79, 80, 84, 88, 90, 95, 107, 110, 114, 121, 122, 122, 131, 133, 135, 136, 141, 145, 150, 150, 154, 155, 159, 166, 168, 174, 174, 175, 180, 181, 181, 185, 192, 195, 199, 204, 209, 216, 223, 225, 229, 235, 240, 248, 382, 391, 401, 401, 408, 415, 432, 454, 529, 540, 542, 547, 557, 558, 562, 572, 572, 576, 595, 599, 931, 931, 956, 959, 961, 962, 969, 995, 996, 996, 1022, 1050, 1050, 1064, 1109, 1114], "q = (1/2, 0, 1/2)": [43, 54, 64, 68, 79, 83, 83, 84, 94, 96, 114, 114, 117, 120, 122, 124, 125, 130, 134, 139, 140, 141, 146, 152, 156, 162, 163, 166, 167, 170, 172, 175, 179, 180, 181, 184, 192, 195, 195, 207, 207, 209, 223, 225, 228, 229, 238, 256, 383, 390, 404, 404, 406, 417, 431, 454, 529, 539, 542, 546, 552, 558, 568, 572, 572, 580, 594, 594, 930, 931, 956, 959, 961, 962, 970, 995, 996, 1018, 1033, 1040, 1053, 1056, 1104, 1112], "q = (0, 1/2, 0)": [62, 62, 73, 73, 88, 88, 100, 100, 105, 105, 112, 112, 113, 113, 123, 123, 130, 130, 136, 136, 148, 148, 152, 152, 157, 157, 165, 165, 172, 172, 177, 177, 184, 184, 187, 187, 195, 195, 203, 203, 214, 214, 216, 216, 232, 232, 247, 247, 393, 393, 406, 406, 409, 409, 441, 441, 538, 538, 542, 542, 557, 557, 565, 565, 582, 582, 591, 591, 928, 928, 955, 955, 967, 967, 996, 996, 1014, 1014, 1031, 1031, 1075, 1075, 1089, 1089], "q = (0, 1/2, 1/2)": [68, 68, 78, 78, 85, 85, 94, 94, 104, 104, 109, 109, 113, 113, 121, 121, 129, 129, 134, 134, 143, 143, 150, 150, 156, 156, 166, 166, 175, 175, 177, 177, 182, 182, 186, 186, 195, 195, 207, 207, 211, 211, 222, 222, 235, 235, 247, 247, 393, 393, 404, 404, 411, 411, 440, 440, 538, 538, 542, 542, 556, 556, 567, 567, 583, 583, 591, 591, 928, 928, 955, 955, 964, 964, 995, 995, 1015, 1015, 1029, 1029, 1076, 1076, 1091, 1091], "q = (1/2, 1/2, 0)": [72, 72, 84, 84, 91, 91, 102, 102, 109, 109, 113, 113, 123, 123, 132, 132, 133, 133, 139, 139, 146, 146, 149, 149, 157, 157, 163, 163, 168, 168, 173, 173, 177, 177, 186, 186, 197, 197, 205, 205, 207, 207, 217, 217, 228, 228, 248, 248, 400, 400, 404, 404, 411, 411, 439, 439, 536, 536, 542, 542, 554, 554, 566, 566, 581, 581, 590, 590, 928, 928, 955, 955, 968, 968, 992, 992, 1021, 1021, 1032, 1032, 1070, 1070, 1089, 1089], "q = (1/2, 1/2, 1/2)": [76, 76, 88, 88, 90, 90, 93, 93, 110, 110, 112, 112, 117, 117, 130, 130, 135, 135, 139, 139, 143, 143, 146, 146, 156, 156, 160, 160, 164, 164, 175, 175, 185, 185, 190, 190, 195, 195, 202, 202, 212, 212, 218, 218, 228, 228, 249, 249, 400, 400, 404, 404, 412, 412, 439, 439, 536, 536, 542, 542, 553, 553, 567, 567, 583, 583, 588, 588, 928, 928, 954, 954, 966, 966, 993, 993, 1022, 1022, 1030, 1030, 1066, 1066, 1093, 1093]}, "dispersion_cm-1": {"(ζ, 0, 0)": {"ζ = 0": [0, 0, 0, 33, 72, 82, 86, 94, 97, 99, 103, 109, 112, 113, 117, 121, 121, 128, 130, 137, 139, 142, 144, 149, 159, 159, 162, 172, 172, 173, 178, 180, 180, 181, 182, 186, 191, 197, 203, 204, 214, 217, 222, 224, 225, 229, 235, 270, 381, 387, 402, 405, 407, 412, 436, 450, 527, 540, 546, 548, 559, 561, 562, 569, 573, 575, 598, 599, 930, 931, 956, 959, 961, 962, 969, 995, 996, 998, 1018, 1042, 1044, 1087, 1096, 1120], "ζ = 1/4*": [26, 31, 37, 52, 78, 78, 82, 90, 96, 103, 105, 110, 112, 115, 115, 123, 123, 131, 134, 139, 139, 144, 147, 147, 156, 159, 162, 168, 170, 172, 174, 179, 180, 182, 182, 186, 190, 194, 201, 207, 212, 216, 221, 222, 229, 231, 237, 262, 382, 389, 402, 402, 410, 412, 434, 452, 528, 539, 544, 547, 558, 559, 562, 570, 574, 575, 596, 599, 930, 931, 956, 959, 961, 962, 969, 995, 996, 997, 1020, 1044, 1048, 1075, 1103, 1117], "ζ = 1/2": [36, 44, 50, 72, 79, 80, 84, 88, 90, 95, 107, 110, 114, 121, 122, 122, 131, 133, 135, 136, 141, 145, 150, 150, 154, 155, 159, 166, 168, 174, 174, 175, 180, 181, 181, 185, 192, 195, 199, 204, 209, 216, 223, 225, 229, 235, 240, 248, 382, 391, 401, 401, 408, 415, 432, 454, 529, 540, 542, 547, 557, 558, 562, 572, 572, 576, 595, 599, 931, 931, 956, 959, 961, 962, 969, 995, 996, 996, 1022, 1050, 1050, 1064, 1109, 1114]}, "(0, ζ, 0)": {"ζ = 0": [0, 0, 0, 45, 72, 82, 86, 97, 99, 100, 106, 109, 112, 116, 119, 121, 121, 128, 129, 137, 139, 142, 145, 149, 153, 159, 162, 171, 172, 172, 175, 180, 180, 182, 183, 191, 193, 197, 203, 204, 208, 214, 218, 224, 229, 229, 235, 285, 382, 391, 402, 405, 407, 412, 436, 450, 534, 534, 546, 548, 558, 561, 562, 572, 573, 575, 586, 598, 930, 931, 954, 959, 962, 969, 974, 996, 996, 1018, 1034, 1042, 1069, 1085, 1087, 1096], "ζ = 1/4*": [35, 41, 65, 70, 84, 87, 91, 93, 103, 104, 107, 111, 114, 118, 121, 121, 125, 132, 133, 138, 140, 142, 144, 149, 153, 157, 161, 166, 172, 177, 179, 181, 182, 184, 189, 189, 191, 197, 201, 204, 208, 215, 218, 218, 221, 234, 239, 271, 387, 397, 398, 407, 408, 412, 436, 447, 534, 537, 544, 546, 557, 558, 563, 569, 579, 579, 587, 595, 928, 930, 954, 957, 967, 967, 985, 993, 1007, 1017, 1032, 1037, 1070, 1083, 1085, 1093], "ζ = 1/2": [62, 62, 73, 73, 88, 88, 100, 100, 105, 105, 112, 112, 113, 113, 123, 123, 130, 130, 136, 136, 148, 148, 152, 152, 157, 157, 165, 165, 172, 172, 177, 177, 184, 184, 187, 187, 195, 195, 203, 203, 214, 214, 216, 216, 232, 232, 247, 247, 393, 393, 406, 406, 409, 409, 441, 441, 538, 538, 542, 542, 557, 557, 565, 565, 582, 582, 591, 591, 928, 928, 955, 955, 967, 967, 996, 996, 1014, 1014, 1031, 1031, 1075, 1075, 1089, 1089]}, "(0, 0, ζ)": {"ζ = 0": [0, 0, 0, 33, 72, 82, 86, 94, 97, 99, 103, 109, 112, 113, 116, 121, 121, 128, 129, 137, 142, 142, 144, 149, 159, 159, 162, 172, 172, 172, 173, 180, 181, 182, 182, 187, 191, 195, 203, 204, 211, 217, 222, 224, 229, 229, 235, 291, 381, 387, 402, 406, 407, 412, 436, 451, 527, 534, 546, 548, 561, 562, 568, 569, 575, 575, 591, 598, 930, 931, 955, 959, 961, 962, 969, 995, 996, 1018, 1031, 1042, 1069, 1084, 1093, 1096], "ζ = 1/4*": [21, 25, 33, 50, 67, 76, 87, 94, 97, 102, 106, 110, 112, 116, 116, 121, 122, 126, 129, 138, 142, 143, 144, 149, 155, 160, 163, 164, 170, 174, 174, 179, 180, 182, 185, 186, 192, 193, 201, 204, 211, 214, 218, 222, 227, 229, 246, 282, 381, 387, 404, 406, 408, 411, 436, 451, 527, 534, 546, 548, 560, 561, 568, 569, 575, 575, 592, 599, 930, 931, 954, 959, 961, 962, 970, 995, 996, 1017, 1031, 1041, 1071, 1082, 1092, 1095], "ζ = 1/2": [30, 35, 47, 51, 70, 88, 94, 95, 97, 98, 107, 108, 112, 114, 119, 121, 121, 123, 128, 138, 140, 143, 144, 149, 150, 158, 161, 167, 167, 172, 174, 180, 182, 182, 184, 186, 188, 194, 201, 202, 209, 212, 216, 223, 227, 228, 260, 265, 381, 387, 406, 406, 409, 409, 435, 451, 527, 534, 547, 548, 559, 560, 568, 569, 575, 575, 592, 599, 929, 931, 954, 959, 961, 962, 971, 995, 996, 1017, 1031, 1039, 1072, 1079, 1091, 1095]}}, "density_of_states": {"bin_width_cm-1": 100, "percent_of_modes": [10, 36, 11, 2, 7, 14, 0, 0, 0, 10, 9, 1]}, "mean_frequency_cm-1": 398, "mean_frequency_by_element_cm-1": {"K": 138, "Eu": 129, "P": 633, "O": 470}, "debye_temperature_of_the_mean_frequency_K": 764, "widest_gap_cm-1": 327, "branch_groups": [{"branches": 48, "range_cm-1": [0, 294], "kinetic_energy_percent": {"O": 42, "K": 37, "Eu": 12}}, {"branches": 6, "range_cm-1": [381, 417], "kinetic_energy_percent": {"O": 99}}, {"branches": 2, "range_cm-1": [431, 455], "kinetic_energy_percent": {"O": 98}}, {"branches": 12, "range_cm-1": [527, 601], "kinetic_energy_percent": {"O": 75, "P": 25}}, {"branches": 2, "range_cm-1": [928, 931], "kinetic_energy_percent": {"O": 99}}, {"branches": 14, "range_cm-1": [954, 1120], "kinetic_energy_percent": {"O": 64, "P": 36}}], "zero_point_energy_meV_per_atom": 74.0, "vibrational_free_energy_meV_per_atom": {"50 K": 74, "100 K": 72, "200 K": 60, "298 K": 40, "600 K": -53, "1000 K": -231}, "vibrational_entropy_J_per_K_mol_atoms": {"50 K": 1.9, "100 K": 6.8, "200 K": 15.6, "298 K": 22.3, "600 K": 36.5, "1000 K": 48.4}, "isochoric_heat_capacity_J_per_K_mol_atoms": {"50 K": 4.3, "100 K": 9.9, "200 K": 15.2, "298 K": 18.2, "600 K": 22.3, "1000 K": 23.9}, "isochoric_specific_heat_at_298_K_J_per_g_K": 0.555, "mean_on_site_force_constant_N_per_m": {"K": 49, "Eu": 199, "P": 984, "O": 307}, "rms_displacement_along_one_axis_at_298_K_Å": {"K": 0.117, "Eu": 0.081, "P": 0.079, "O": 0.114}, "rms_displacement_along_one_axis_at_0_K_Å": {"K": 0.059, "Eu": 0.034, "P": 0.042, "O": 0.064}, "rms_displacement_by_axis_at_298_K_Å": {"K": {"a": 0.111, "b": 0.129, "c": 0.112}, "Eu": {"a": 0.081, "b": 0.085, "c": 0.076}, "P": {"a": 0.08, "b": 0.082, "c": 0.074}, "O": {"a": 0.116, "b": 0.122, "c": 0.104}}}, "structure": {"cell": {"a": 7.391, "b": 5.668, "c": 9.479, "beta": 90.76}, "sites": [["K", "2e", 0.0071, 0.25, 0.1907], ["K", "2e", 0.3014, 0.25, 0.9177], ["K", "2e", 0.8632, 0.25, 0.5908], ["Eu", "2e", 0.5076, 0.25, 0.2896], ["P", "2e", 0.3095, 0.25, 0.5727], ["P", "2e", 0.7346, 0.25, 0.9115], ["O", "2e", 0.2154, 0.25, 0.4259], ["O", "2e", 0.5143, 0.25, 0.5455], ["O", "2e", 0.6754, 0.25, 0.0676], ["O", "2e", 0.9401, 0.25, 0.8993], ["O", "4f", 0.2553, 0.028, 0.6569], ["O", "4f", 0.3443, 0.5275, 0.162]], "relaxed_in": "r²SCAN", "starting_structure": "a measured one from the Crystallography Open Database"}, "ground_state": {"method": "r²SCAN", "program": "dft", "energy_above_hull_meV_per_atom": 0, "magnetic_order": "ferromagnetic", "kind_of_order_is_decided_in_this_method": false}, "notes_on_the_results": {"notes": ["The zone's boundary is listed only where a wave doubles the cell. The softest mode there has 72% of its kinetic energy on O, 14% on K and 14% on P, and moves the atoms mostly along b. O moves furthest.", "The forces are those of its calculated ferromagnetic order at 0 K.", "The remaining notes are on the crystal's structure and ground state.", "Learned potentials relaxed some other structures of this formula and put them higher, and DFT didn't calculate them, so one may still be lower.", "Its Eu has a moment of about 6 μB, which marks it as trivalent, or nearly so. The real trivalent ion has no moment in its ground state, since its orbital moment, which is left out here, cancels its spin. r²SCAN also puts its one empty majority-spin 4f level at or just above the Fermi level, which closes any real gap or makes it far too narrow.", "The magnetic order is undecided, since the lowest states are too close to rank with confidence."]}, "run_times": {"this_property": ["r²SCAN single point, 215 runs (spin-polarised): from 47 s (28 atoms, 144 k-points) to 3.9 min (56 atoms, 72 k-points) on 16 vCPUs, summing to 8.0 h.", "PBEsol+U single point, 2 runs (28 atoms, 24 k-points, spin-polarised): 26 to 28 s each on 4 vCPUs.", "PBEsol+U single point (28 atoms, 96 k-points, spin-polarised): 23 s on 16 vCPUs (AMD EPYC).", "PBEsol+U search for the lowest filling of the orbitals (28 atoms, 8 k-points, spin-polarised, light settings): 2.1 min on 4 vCPUs (Intel Xeon).", "PBEsol+U relaxation (28 atoms, 24 k-points, spin-polarised, 6 steps): 21 s on 16 vCPUs (AMD EPYC).", "PBEsol+U single point with band energies, 3 runs (28 atoms, 96 k-points, spin-polarised): from 20 s (bands at 27 k-points) to 34 s (bands at 64 k-points) on 16 vCPUs (AMD EPYC), summing to 87 s.", "PBEsol+U DFPT permittivity and Born charges with their ground state (28 atoms, 48 k-points, 64-point k-mesh for the field's response in a reduced basis, spin-polarised): 7.6 min on 16 vCPUs (AMD EPYC).", "phonopy, phonon spectrum and thermal properties from given force constants (28 atoms): 20 s on 4 vCPUs (Intel Xeon).", "phonopy, phonon density of states from given force constants (28 atoms): 5 s on 4 vCPUs (Intel Xeon).", "phonopy, phonon dispersion from given force constants (28 atoms): 3 s on 4 vCPUs (Intel Xeon).", "Together these used 130 vCPU-hours."]}}